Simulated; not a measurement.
{"formula": "BiIn2Se4", "space_group": "I4/m", "property": "effective masses", "method": {"name": "r²SCAN+rVV10 without spin–orbit coupling or phonons, as the bare bands' conductivity masses, averaged over each edge's carriers at 300 K", "program": "The DFT code and BoltzTraP2 26.3.1", "known_error": "We have no test on magnets, whose masses depend strongly on the functional."}, "notes": ["A carrier's mass is the harmonic mean over directions.", "The distance to the next band is the least at one k-point, among the states within 0.1 eV of the edge.", "The masses are averaged over magnetic domains.", "Spin–orbit coupling on its heavy atoms can change the masses markedly.", "The moments are held in their order, which a real crystal may have lost at 300 K. Another order, even of nearly the same energy, can halve or double a heavy mass.", "The remaining notes are on the crystal's structure and ground state.", "Without spin–orbit coupling, the gap in r²SCAN+rVV10 of a compound of Pb, Bi or Po can be far wider than the real one, as it is in PbTe and Bi₂Te₃.", "With spin–orbit coupling a gap in r²SCAN+rVV10 is usually too narrow, so it needn't be nearer the real one than the gap without.", "r²SCAN+rVV10 can choose the wrong magnetic order, or give one to a crystal that really has none."], "caution": "The crystal's structure or ground state is in some doubt; see the notes after the results.", "structure": {"cell": {"a": 7.779, "c": 6.863}, "sites": [["Bi", "2a", 0, 0, 0], ["In", "4d", 0, 0.5, 0.25], ["Se", "8h", 0.1889, 0.3306, 0]], "relaxed_in": "r²SCAN+rVV10", "starting_structure": "a calculated one from the Alexandria database"}, "values": {"electron_mass_mₑ": 2.8, "electron_masses_by_direction_mₑ": {"in the ab plane": 2.7, "along c": 3.1}, "electron_density_of_states_mass_mₑ": 2.6, "effective_density_of_conduction_states_at_300_K_per_cm3": 1.1e+20, "distance_to_the_next_conduction_band_of_its_spin_eV": 0.61, "hole_mass_mₑ": 2.2, "hole_masses_by_direction_mₑ": {"in the ab plane": 2.2, "along c": 2.1}, "hole_density_of_states_mass_mₑ": 3.0, "effective_density_of_valence_states_at_300_K_per_cm3": 1.3e+20, "distance_to_the_next_valence_band_of_its_spin_eV": 0.27}, "ground_state": {"method": "r²SCAN+rVV10", "program": "dft", "energy_above_hull_meV_per_atom": 82, "magnetic_order": "antiferromagnetic"}, "notes_on_the_results": {"notes": ["The magnetic cell is twice as large as the crystal's primitive cell. That folds the bands, so the next band can be the same one, brought from another wavevector.", "The remaining notes are on the crystal's structure and ground state.", "The crystal lies 82 meV per atom above another structure of this formula, one built by analogy with a form of BiGa₂Se₄, in space group P4/nnc."]}, "run_times": {"this_property": ["r²SCAN+rVV10 single point with band energies, 6 runs (14 atoms, 96 k-points, spin-polarised): from 15 s (bands at 1 k-point) to 86 s (bands at 320 k-points) on 16 vCPUs (AMD EPYC), summing to 5.7 min.", "BoltzTraP2, band interpolation and Boltzmann transport (14 atoms, 8 bands, 556 irreducible k-points): 9 s on 4 vCPUs (AMD EPYC).", "Together these used 91 vCPU-minutes."]}}